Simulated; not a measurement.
{"formula": "Sc3Ni2", "space_group": "P-3m1", "property": "plasma frequency and Fermi velocity", "method": {"name": "r²SCAN", "program": "The DFT code and BoltzTraP2 26.3.1", "known_error": "In our tests on 28 metals, its plasma frequencies missed the measured ones by 13% in the median and were mostly too high, most of all in the magnets Fe and FeSn, at 1.7 and 2.6 times the measured."}, "notes": ["BoltzTraP2 interpolated the bands from 231 irreducible k-points. The sums over the Fermi surface are at 300 K, without spin–orbit coupling. The plasma frequency is Drude's, unscreened. All electrons are taken to have one mean free path λ, which isn't calculated. Correlations that make electrons heavier are left out."], "caution": "The crystal's structure or ground state is in some doubt; see the notes after the results.", "values": {"plasma_frequency_eV": 3.73, "rms_fermi_velocity_1e5_m_per_s": 4.42, "resistivity_times_mean_free_path_1e-16_ohm_m2": 16.0, "lowest_plasma_frequency_eV": 3.59, "highest_plasma_frequency_eV": 3.99, "resistivity_times_mean_free_path_along_best_axis_1e-16_ohm_m2": 14.5, "resistivity_times_mean_free_path_along_worst_axis_1e-16_ohm_m2": 16.9}, "structure": {"cell": {"a": 4.395, "c": 5.453}, "sites": [["Sc", "1a", 0, 0, 0], ["Sc", "2d", "1/3", "2/3", 0.3363], ["Ni", "2d", "1/3", "2/3", 0.8492]], "relaxed_in": "r²SCAN", "starting_structure": "a calculated one from the Alexandria database"}, "ground_state": {"method": "r²SCAN", "program": "dft", "energy_above_hull_meV_per_atom": 54, "magnetic_order": "none"}, "notes_on_the_results": {"notes": ["The plasma frequency is 3.59 eV in the ab plane and 3.99 along c, with a root mean square of 3.73. On their own k-mesh, these sums have 0.50 states per eV and atom at the Fermi level.", "The resistivity times λ is 16.9 × 10⁻¹⁶ Ω m² in the ab plane and 14.5 along c, with a harmonic mean of 16.0.", "The remaining notes are on the crystal's structure and ground state.", "Another structure of this formula, one from OQMD in space group R-3, lies 17 meV per atom below the crystal."]}, "run_times": {"this_property": ["r²SCAN single point with band energies, 3 runs (5 atoms, 525 k-points): from 13 s (bands at 101 k-points) to 26 s (bands at 320 k-points) on 4 vCPUs (Intel Xeon), summing to 57 s.", "BoltzTraP2, band interpolation and Boltzmann transport, 2 runs (5 atoms, 4 bands): 4 s (231 irreducible k-points) and 6 s (101 irreducible k-points) on 4 vCPUs (Intel Xeon).", "Together these used 4.5 vCPU-minutes."]}}